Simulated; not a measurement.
{"formula": "Sc4Mo2Ga3C3", "space_group": "C2/c", "property": "electric field gradients and quadrupole couplings", "method": {"name": "r²SCAN", "program": "dft", "known_error": "In our tests on 74 crystals, 83 quadrupole couplings of various elements lay typically 10% from the measured ones, and within 25% four times in five, though small ones can be far off."}, "notes": ["The gradients are for atoms at rest. Vzz is the tensor's principal value of largest size. A coupling is the size of eQVzz/h, for the isotope's tabulated quadrupole moment Q (Stone, IAEA, INDC(NDS)-0833, 2021). A site's number counts its element's sites in the structure's order."], "caution": "Some of these results are doubtful; see the notes after them.", "structure": {"cell": {"a": 9.667, "b": 5.626, "c": 13.842, "beta": 103.98}, "sites": [["Sc", "8f", 0.1158, 0.0731, 0.096], ["Sc", "8f", 0.2121, 0.0898, 0.4038], ["Mo", "8f", 0.0619, 0.4131, 0.9259], ["Ga", "4e", 0, 0.8526, 0.25], ["Ga", "8f", 0.135, 0.4481, 0.2478], ["C", "4c", 0.25, 0.25, 0], ["C", "8f", 0.0799, 0.2598, 0.5]], "relaxed_in": "r²SCAN", "starting_structure": "a calculated one from the Open Quantum Materials Database"}, "values": {"sites": {"Sc1": {"Vzz_1e21_V_per_m2": 1.15, "asymmetry": 0.47, "isotope": "45Sc", "quadrupole_coupling_size_MHz": 6.14, "highest_NQR_line_MHz": 1.28}, "Sc2": {"Vzz_1e21_V_per_m2": 1.01, "asymmetry": 0.51, "isotope": "45Sc", "quadrupole_coupling_size_MHz": 5.39, "highest_NQR_line_MHz": 1.12}, "Mo": {"Vzz_1e21_V_per_m2": 5.6, "asymmetry": 0.72, "isotope": "95Mo", "quadrupole_coupling_size_MHz": 2.98, "highest_NQR_line_MHz": 0.825}, "Ga1": {"Vzz_1e21_V_per_m2": -14.6, "asymmetry": 0.67, "Vzz_axis": "at 89° to its shortest bond (to Ga)", "isotope": "69Ga", "quadrupole_coupling_size_MHz": 60.3, "highest_NQR_line_MHz": 32.3}, "Ga2": {"Vzz_1e21_V_per_m2": -14.4, "asymmetry": 0.61, "Vzz_axis": "at 88° to its shortest bond (to Ga)", "isotope": "69Ga", "quadrupole_coupling_size_MHz": 59.7, "highest_NQR_line_MHz": 31.6}, "C1": {"Vzz_1e21_V_per_m2": -1.14, "asymmetry": 0.51}, "C2": {"Vzz_1e21_V_per_m2": -0.72, "asymmetry": 0.73}}}, "ground_state": {"method": "r²SCAN", "program": "dft", "energy_above_hull_meV_per_atom": 0, "magnetic_order": "none"}, "notes_on_the_results": {"notes": ["By Löwdin's projections, Ga1's p orbital along the axis of Vzz holds 1.04 electrons, and the two across it 0.68 each on average; Ga2's p orbital along the axis of Vzz holds 1.04 electrons, and the two across it 0.67 each on average. These counts move charge from anions to cations, so they compare only between sites with like neighbours, and to about 0.03 electron. In our tests such counts followed large changes of a gradient, but not always those of about 10%.", "At Sc1, Sc2, Mo, C1 and C2, a coarser mesh of k-points may change the gradient by up to a quarter, or by 0.04 × 10²¹ V/m² where it is small."]}, "run_times": {"this_property": ["r²SCAN single point with electric field gradients, 2 runs (24 atoms): 29 s (240 k-points) and 42 s (576 k-points) on 16 vCPUs (AMD EPYC).", "r²SCAN single point (24 atoms, 240 k-points): 34 s on 16 vCPUs (AMD EPYC).", "Together these used 28 vCPU-minutes."]}}